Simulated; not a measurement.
{"material": "amorphous SiO₂/largely crystalline HfO₂ with an oxide layer of 50% Sm and 50% Sr", "family": "dipole layers between amorphous silica and largely crystalline hafnia", "design": {"dopant": "Sm", "codopant": "Sr", "share": 50}, "added_cations_1e14_per_cm2": {"Sm": 3.63, "Sr": 3.63}, "method": "Learned potentials made this structure. NEP89 quenched the two films, and PET-MAD relaxed them, and then, with every mass set to 25 u, melted the middle of the stack at 5000 K, held it at 3200 K for 4.5 ps, cooled it to 1400 K in 9 ps and then to 100 K, and relaxed it. r²SCAN in our DFT code at 500 eV (PAW, Γ point, dipole correction) then relaxed it for up to 12 steps, towards 0.12 eV/Å. Atoms tagged 0 stayed where the potentials put them, and those tagged 2 moved as one body. The undoped stacks' and crystalline oxides' values were calculated beforehand in our DFT code, with the same PAW files. A threshold shift is the vacuum step of a blank, which is the same stack with a layer of HfO₂, less this stack's. The learned potential is poor for open 4f shells, so it melted Y in place of Sm, and only the DFT relaxation tells the two apart. There Sm is trivalent, with its 4f electrons held in the core, so their levels are left out of the gap.", "check_against_measurements": "This method missed its check: for six elements, differences between mean shifts were 0.32 V off, where 0.25 was allowed and predicting no change gives 0.44. That supports a large change's direction, and not its size. The other quantities are unchecked. No measured shift was compared for Sm. Measured with Sr alone, in other stacks: the most negative of five caps of unknown dose (Kirsch et al., Applied Physics Letters, 2008), whose shifts were 0.25 to 0.6 V in size (Sivasubramani et al., VLSI Symposium 2007).", "limits": "There is no silicon channel, gate metal or fixed charge, and the layer was put at the interface by hand. The potentials have no explicit long-range electrostatics. PET-MAD's energies favour large dipoles more than r²SCAN's do, so it probably exaggerates differences between layers. The slab's free faces can set its gap. The melt's height is fixed by an assumed volume for each oxide, which the added thickness mostly repeats.", "note": "This is one small glass. Its step scatters from glass to glass by 0.6 to 1.2 V, depending on the layer, so only the mean of many is a prediction. A state's shares are as our DFT code divides it among the atoms, and another division would give other shares.", "caution": "Some of these results are doubtful; see the notes after them.", "zero_of_the_shifts": "The blank only adds HfO₂ to HfO₂, which should shift nothing, yet its vacuum step lies 0.26 ± 0.05 V from that of the stack with no layer, for an unknown cause. So the zero of these shifts is unsure by about that much, and those from the blank were mostly more negative than the measured ones.", "threshold_shift_of_all_cells_V": {"mean": -0.923, "standard_error": 0.067, "cells": 128, "mean_from_the_stack_with_no_layer": -0.659}, "r2SCAN": {"vacuum_step_hafnia_less_silica_eV": -1.402, "slab_gap_eV": 4.272, "highest_filled_state_shares": {"O": 0.95, "Si": 0.02, "Hf": 0.0, "Sm": 0.02, "Sr": 0.01}, "lowest_empty_state_shares": {"O": 0.58, "Si": 0.01, "Hf": 0.21, "Sm": 0.06, "Sr": 0.13}, "threshold_shift_V": -0.191, "largest_force_left_eV_per_angstrom": 0.325, "dopants": {"Sm": {"effective_coordination_number": 4.77, "oxygen_bond_angstrom": 2.272, "share_of_its_oxygens_on_Si": 0.56, "share_of_its_oxygens_on_Hf": 0.5}, "Sr": {"effective_coordination_number": 5.32, "oxygen_bond_angstrom": 2.531, "share_of_its_oxygens_on_Si": 0.42, "share_of_its_oxygens_on_Hf": 0.58}}, "Si_O_Si_bridges": 42, "oxygens_on_one_Si": 12, "O_O_bonds": 0}, "structure_from_the_learned_potentials": {"cell_angstrom": [10.5, 10.5, 29.0], "elements": "O O O Si O O Si O O Si Si Si O O Si Si O Si O Si O Si Si Si O O Si O Si O O O Si Si O O Si O O Si O O Si O O O O O O O O O O Si O Si Si O O Si O O O O O O O O Si O O O O O O O Hf Hf Hf Hf Hf Hf O Hf O Hf O O O O Hf O Hf O O O Hf O O Hf O O O O O O Hf Hf O O O O Hf Hf O O O O O O O O O O Hf O O O O O Hf Hf Hf Hf O Hf O Hf O O O O O Hf Sm Sr O O O Sm Sm O O O O O Sr O O Sr Sr Sm", "tags": "100100001000001110111101111100100010100001000010111100110001100001110101211222212111111212221122221122111111212121212111212221212211222212121221111111111111111111", "positions_angstrom": [[0.242, 7.394, 12.257], [1.394, 6.51, 7.342], [8.62, 4.161, 5.084], [0.582, 6.474, 10.973], [8.257, 10.079, 8.624], [5.277, 7.773, 5.556], [3.845, 8.242, 6.124], [9.301, 0.424, 6.522], [5.674, 8.977, 12.564], [4.896, 7.31, 8.835], [1.675, 0.043, 8.71], [8.517, 4.153, 8.212], [9.757, 8.275, 7.256], [2.667, 0.768, 7.673], [7.355, 0.629, 9.599], [7.316, 2.141, 12.038], [5.777, 2.676, 11.835], [6.628, 7.547, 6.41], [5.046, 8.125, 10.182], [2.323, 0.22, 11.872], [4.116, 2.124, 9.819], [6.169, 8.949, 10.994], [4.367, 3.67, 6.127], [4.279, 8.943, 13.444], [8.942, 9.572, 14.068], [10.217, 5.105, 11.222], [8.601, 4.809, 11.255], [7.766, 5.796, 12.207], [2.022, 5.938, 5.959], [6.277, 7.185, 7.977], [6.054, 10.351, 10.175], [3.202, 4.806, 5.992], [3.911, 0.792, 6.662], [8.727, 9.536, 7.174], [6.687, 2.111, 9.186], [3.847, 7.892, 7.728], [8.344, 6.092, 15.425], [3.892, 2.138, 5.704], [4.679, 3.568, 7.716], [0.535, 7.675, 8.062], [0.061, 2.708, 6.253], [8.402, 3.347, 11.943], [7.195, 4.681, 5.755], [7.486, 8.92, 6.342], [1.434, 8.998, 8.306], [0.747, 5.16, 5.242], [9.958, 6.227, 15.164], [3.81, 9.864, 5.881], [0.164, 7.094, 9.537], [8.073, 1.06, 11.018], [4.551, 9.977, 14.642], [3.414, 1.418, 12.192], [7.202, 4.192, 7.292], [10.064, 4.243, 5.904], [4.243, 5.898, 9.433], [3.696, 5.543, 10.94], [5.148, 2.332, 8.645], [7.341, 6.294, 5.693], [0.371, 0.977, 8.509], [4.205, 2.535, 11.366], [2.163, 0.05, 10.252], [2.702, 7.331, 5.37], [9.688, 4.899, 7.355], [8.979, 2.593, 8.329], [5.714, 4.137, 5.277], [2.175, 6.149, 11.129], [3.466, 3.97, 11.356], [8.193, 4.767, 9.665], [9.943, 1.676, 7.377], [4.682, 6.033, 12.084], [5.21, 1.019, 7.658], [3.001, 9.35, 12.502], [9.966, 0.974, 23.916], [2.456, 4.061, 17.518], [8.386, 1.877, 18.426], [1.216, 3.368, 21.9], [2.969, 4.785, 22.381], [1.216, 2.122, 23.488], [8.222, 7.367, 23.491], [10.45, 6.268, 17.351], [6.468, 4.786, 22.38], [8.116, 3.376, 19.769], [10.312, 4.347, 17.626], [8.255, 8.777, 19.701], [4.464, 4.187, 15.126], [2.793, 0.67, 18.596], [4.67, 7.279, 17.863], [8.228, 8.616, 21.908], [1.917, 6.736, 16.66], [1.218, 5.895, 22.1], [9.969, 10.031, 22.394], [1.22, 8.617, 21.908], [1.073, 3.867, 19.224], [9.842, 7.724, 18.797], [9.972, 8.663, 23.87], [2.968, 8.665, 23.864], [8.218, 2.12, 23.486], [2.966, 3.418, 23.856], [6.503, 4.734, 20.246], [4.858, 3.552, 19.866], [9.967, 3.416, 23.861], [4.717, 0.647, 22.097], [10.03, 9.737, 20.257], [4.735, 9.996, 18.24], [7.783, 9.839, 18.045], [1.612, 9.49, 18.122], [4.777, 8.551, 19.698], [3.103, 5.963, 18.22], [4.719, 5.899, 22.093], [1.263, 1.878, 19.027], [6.465, 3.416, 23.852], [3.002, 4.476, 20.111], [2.966, 10.033, 22.39], [7.973, 2.918, 16.518], [2.972, 6.222, 23.909], [6.632, 7.525, 19.718], [8.22, 0.643, 22.102], [9.875, 4.284, 20.259], [2.98, 1.291, 16.671], [3.007, 9.917, 20.277], [2.967, 0.977, 23.912], [8.321, 6.588, 16.987], [1.215, 0.645, 22.103], [4.715, 3.373, 21.897], [6.467, 10.034, 22.389], [6.255, 1.872, 16.71], [6.469, 6.223, 23.908], [6.466, 9.971, 20.266], [8.223, 3.368, 21.9], [8.22, 5.896, 22.097], [3.998, 3.062, 16.685], [6.395, 0.787, 18.603], [4.716, 2.123, 23.482], [4.721, 7.369, 23.487], [9.968, 6.221, 23.913], [9.969, 4.782, 22.385], [4.346, 2.035, 18.702], [1.219, 7.368, 23.492], [7.643, 4.22, 18.026], [6.47, 8.665, 23.861], [3.079, 7.408, 19.79], [4.719, 8.621, 21.905], [6.465, 0.976, 23.91], [1.187, 8.334, 19.751], [6.53, 6.048, 18.196], [1.785, 6.379, 13.998], [7.713, 4.574, 15.277], [9.294, 1.673, 15.734], [4.826, 4.608, 18.074], [5.732, 5.558, 13.805], [9.651, 0.956, 13.628], [6.443, 2.18, 20.06], [7.676, 8.473, 11.04], [7.466, 1.53, 13.51], [7.323, 7.029, 14.574], [1.177, 6.099, 19.05], [6.844, 10.266, 15.062], [3.978, 7.51, 14.204], [0.945, 0.567, 12.579], [3.416, 8.847, 16.353], [10.076, 0.383, 17.672], [8.658, 7.844, 12.793]]}, "structure_after_r2SCAN": {"cell_angstrom": [10.5, 10.5, 29.0], "elements": "O O O Si O O Si O O Si Si Si O O Si Si O Si O Si O Si Si Si O O Si O Si O O O Si Si O O Si O O Si O O Si O O O O O O O O O O Si O Si Si O O Si O O O O O O O O Si O O O O O O O Hf Hf Hf Hf Hf Hf O Hf O Hf O O O O Hf O Hf O O O Hf O O Hf O O O O O O Hf Hf O O O O Hf Hf O O O O O O O O O O Hf O O O O O Hf Hf Hf Hf O Hf O Hf O O O O O Hf Sm Sr O O O Sm Sm O O O O O Sr O O Sr Sr Sm", "tags": "100100001000001110111101111100100010100001000010111100110001100001110101211222212111111212221122221122111111212121212111212221212211222212121221111111111111111111", "positions_angstrom": [[0.568, 7.591, 12.057], [1.394, 6.51, 7.342], [8.62, 4.161, 5.084], [0.583, 6.502, 10.862], [8.257, 10.079, 8.624], [5.277, 7.773, 5.556], [3.845, 8.242, 6.124], [9.301, 0.424, 6.522], [5.836, 9.039, 12.453], [4.896, 7.31, 8.835], [1.675, 0.043, 8.71], [8.517, 4.153, 8.212], [9.757, 8.275, 7.256], [2.667, 0.768, 7.673], [7.402, 0.707, 9.559], [7.358, 2.213, 12.003], [5.847, 2.712, 11.743], [6.628, 7.547, 6.41], [5.078, 8.221, 10.118], [2.412, 0.295, 11.851], [4.094, 2.195, 9.81], [6.249, 9.023, 10.868], [4.367, 3.67, 6.127], [4.569, 9.318, 13.438], [9.255, 10.056, 14.007], [10.126, 5.27, 11.335], [8.532, 4.944, 11.258], [7.658, 5.996, 12.091], [2.022, 5.938, 5.959], [6.277, 7.185, 7.977], [6.089, 10.468, 10.16], [3.202, 4.806, 5.992], [3.911, 0.792, 6.662], [8.727, 9.536, 7.174], [6.697, 2.166, 9.142], [3.847, 7.892, 7.728], [8.598, 6.812, 15.254], [3.892, 2.138, 5.704], [4.679, 3.568, 7.716], [0.535, 7.675, 8.062], [0.061, 2.708, 6.253], [8.414, 3.472, 11.988], [7.195, 4.681, 5.755], [7.486, 8.92, 6.342], [1.434, 8.998, 8.306], [0.747, 5.16, 5.242], [10.197, 6.905, 14.967], [3.81, 9.864, 5.881], [0.009, 7.105, 9.477], [8.154, 1.182, 10.952], [4.932, 10.496, 14.446], [3.463, 1.516, 12.173], [7.202, 4.192, 7.292], [10.064, 4.243, 5.904], [4.394, 5.899, 9.504], [3.624, 5.62, 10.921], [5.148, 2.332, 8.645], [7.341, 6.294, 5.693], [0.371, 0.977, 8.509], [4.278, 2.609, 11.348], [2.213, 0.05, 10.245], [2.702, 7.331, 5.37], [9.688, 4.899, 7.355], [8.979, 2.593, 8.329], [5.714, 4.137, 5.277], [2.066, 5.939, 10.64], [3.654, 4.078, 11.45], [8.202, 4.779, 9.662], [9.943, 1.676, 7.377], [4.15, 6.441, 12.188], [5.21, 1.019, 7.658], [3.154, 9.504, 12.598], [10.188, 1.954, 23.764], [2.69, 4.92, 17.432], [8.567, 2.733, 18.314], [1.439, 4.347, 21.748], [3.191, 5.764, 22.229], [1.439, 3.102, 23.336], [8.444, 8.346, 23.339], [10.667, 7.117, 17.19], [6.691, 5.766, 22.229], [8.343, 4.284, 19.626], [10.575, 5.214, 17.496], [8.446, 9.693, 19.57], [4.639, 4.846, 14.987], [2.967, 1.564, 18.507], [4.829, 8.21, 17.724], [8.45, 9.596, 21.757], [2.112, 7.606, 16.516], [1.44, 6.875, 21.949], [10.192, 11.011, 22.242], [1.442, 9.596, 21.756], [1.315, 4.768, 19.116], [9.983, 8.567, 18.699], [10.195, 9.643, 23.718], [3.19, 9.645, 23.712], [8.44, 3.1, 23.334], [3.188, 4.397, 23.704], [6.737, 5.665, 20.088], [5.076, 4.485, 19.717], [10.189, 4.396, 23.709], [4.939, 1.626, 21.945], [10.228, 10.662, 20.091], [4.938, 10.882, 18.085], [7.948, 10.701, 17.867], [1.791, 10.356, 18.028], [4.953, 9.468, 19.561], [3.3, 6.864, 18.061], [4.942, 6.879, 21.941], [1.44, 2.771, 18.92], [6.688, 4.396, 23.7], [3.231, 5.435, 19.982], [3.188, 11.013, 22.238], [8.128, 3.699, 16.429], [3.195, 7.202, 23.757], [6.815, 8.465, 19.604], [8.442, 1.623, 21.95], [10.092, 5.226, 20.109], [3.174, 2.09, 16.556], [3.27, 10.86, 20.146], [3.19, 1.956, 23.76], [8.587, 7.476, 16.754], [1.438, 1.624, 21.951], [4.937, 4.352, 21.746], [6.69, 11.014, 22.238], [6.338, 2.825, 16.669], [6.692, 7.202, 23.756], [6.683, 10.917, 20.127], [8.446, 4.347, 21.748], [8.443, 6.876, 21.945], [4.226, 3.844, 16.586], [6.552, 1.689, 18.493], [4.938, 3.102, 23.33], [4.943, 8.349, 23.336], [10.191, 7.201, 23.762], [10.192, 5.762, 22.234], [4.502, 2.9, 18.67], [1.442, 8.348, 23.34], [7.919, 5.095, 17.874], [6.693, 9.644, 23.709], [3.262, 8.327, 19.658], [4.941, 9.601, 21.753], [6.688, 1.956, 23.758], [1.345, 9.185, 19.615], [6.759, 6.974, 18.01], [2.178, 7.006, 13.85], [7.923, 5.319, 15.186], [9.414, 2.412, 15.625], [5.047, 5.485, 17.908], [5.841, 6.217, 13.625], [9.823, 1.56, 13.524], [6.648, 3.121, 19.914], [7.765, 8.588, 10.86], [7.515, 1.612, 13.461], [7.587, 7.72, 14.365], [1.376, 7.012, 18.898], [7.227, 10.456, 15.186], [4.371, 7.99, 14.371], [1.038, 0.632, 12.551], [3.528, 9.791, 16.214], [10.285, 1.274, 17.601], [9.012, 8.343, 12.604]]}, "notes_on_the_results": {"known_limit": "Where our DFT code holds a lanthanide's 4f shell in the core, it uses pslibrary's PAW files with an added f projector. That projector was set by agreement with VASP, so a repeat in VASP isn't wholly independent. "}, "run_times": ["melt and quench of 2 cells with the learned potential PET-MAD, 64 runs (162 atoms): 2,085 to 5,682 s each on 4 vCPUs (AMD EPYC, Intel Xeon).", "r²SCAN relaxation in our DFT code, 128 runs (162 atoms): 158 to 825 s each on 16 vCPUs (AMD EPYC, Intel Xeon).", "HSE06 single point in our DFT code, 4 runs (162 atoms): 717 to 1,024 s each on 16 vCPUs (Intel Xeon)."]}